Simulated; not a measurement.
{"formula": "TaCrPt6", "space_group": "P4/mmm", "property": "relaxed structure and formation energy", "method": {"name": "r²SCAN", "program": "our DFT code", "known_error": "On magnetic metals in our tests, it missed measured formation enthalpies by 0.08 eV per atom and volumes by 2% on average. Its competing phases and elements may have used any of our builds. Put on one zero, their energies agreed within 0.13 meV per atom in nine of ten, but about one magnetic run in fifty ended in another state."}, "notes": ["A learned potential took the relaxation's first steps, and DFT finished it. No distortion of lower symmetry was looked for, except any that an order of spins or orbitals brings, so the crystal may be unstable against one.", "The values with spin–orbit coupling rest on a further run, with no atom moved and the spins started along c. All the others leave it out. In our tests on six compounds, our DFT code and VASP differed by 0.01 eV per atom on average in the coupling's effect on the formation energy.", "The hull is built from a list of measured and predicted phases of these elements, in the same method. Most of those were relaxed by a learned potential and then loosely by DFT, which in a few left the potential's cell as it was.", "In our tests the cohesive energies of 22 transition metals missed by 0.4 eV per atom on average, and a compound carries its elements' errors in proportion.", "The states at the Fermi level are averaged over about 0.1 eV.", "A label such as Pt1 counts that element's sites, in the structure's order.", "The formation energy is relative to bcc Ta, antiferromagnetic bcc Cr and fcc Pt.", "Our list of phases has no other structure of this formula, so none was compared.", "r²SCAN puts the magnetic metals Cr, Fe and Co too low in energy beside many of their compounds, so one that has been made can seem unstable, most of all where that element is among its competing phases. In our tests, the formation energies of CoSb, Co₂P, Zr₂Co, HfCo₂, FeGe, FeSi and Cr₃Si lay about 0.1 to 0.2 eV per atom above measured ones, but those of Pt's alloys with Cr or Fe (CrPt₃, FePt, FePt₃ and Fe₃Pt) lay about as far below.", "r²SCAN can give a metal moments that are too large, or that the real one lacks, and can choose the wrong order."], "values": {"formation_energy_eV_per_atom": -0.574, "energy_above_hull_meV_per_atom": 0, "cohesive_energy_eV_per_atom": 6.26, "band_gap_eV": 0.0, "states_at_fermi_level_per_eV_per_atom": 0.62, "unenhanced_sommerfeld_coefficient_mJ_per_K2_per_mol_of_atoms": 1.45, "density_g_per_cm3": 19.03, "volume_Å3_per_atom": 15.31, "magnetic_order": "ferromagnetic", "kind_of_order_is_decided_in_this_method": true, "net_moment_μB_per_formula_unit": 3.69, "formation_energy_with_spin_orbit_eV_per_atom": -0.554, "band_gap_with_spin_orbit_eV": 0.0, "states_at_fermi_level_with_spin_orbit_per_eV_per_atom": 0.63, "dimensions_of_bonding": 3, "is_polar": false, "nearest_neighbours_Å": {"Pt–Pt": 2.76, "Ta–Pt": 2.76, "Cr–Pt": 2.79}, "neighbours": {"Ta": "12 Pt (8 at 2.76 and 4 at 2.79 Å) [cuboctahedron]", "Cr": "12 Pt (4 at 2.79 and 8 at 2.81 Å) [cuboctahedron]", "Pt1": "8 Pt at 2.76 Å and 4 Ta at 2.79 Å [cuboctahedron]", "Pt2": "4 Cr at 2.79 Å and 8 Pt at 2.81 Å [cuboctahedron]", "Pt3": "2 Ta at 2.76 Å, 8 Pt (2 at 2.76, 4 at 2.79 and 2 at 2.81 Å) and 2 Cr at 2.81 Å [cuboctahedron]"}, "shortest_distances_of_other_pairs_Å": {"Ta–Cr": 3.93, "Ta–Ta": 3.95, "Cr–Cr": 3.95}, "lowest_mixture_of_other_formulas": [{"formula": "TaPt3", "space_group": "P2_1/m", "share_of_atoms": 0.4, "formation_energy_eV_per_atom": -0.769, "structure_is_from": "the Materials Project"}, {"formula": "CrPt2", "space_group": "I4/mmm", "share_of_atoms": 0.375, "formation_energy_eV_per_atom": -0.413, "structure_is_from": "our own calculations"}, {"formula": "TaPt8", "space_group": "I4/mmm", "share_of_atoms": 0.225, "formation_energy_eV_per_atom": -0.445, "structure_is_by_analogy": true}], "energy_above_that_mixture_meV_per_atom": -11}, "structure": {"cell": {"a": 3.947, "c": 7.859}, "sites": [["Ta", "1a", 0, 0, 0], ["Cr", "1b", 0, 0, 0.5], ["Pt", "1c", 0.5, 0.5, 0], ["Pt", "1d", 0.5, 0.5, 0.5], ["Pt", "4i", 0, 0.5, 0.2459]], "relaxed_in": "r²SCAN", "before_relaxation": {"source": "a calculated one from the Alexandria database", "space_group": "P4/mmm", "cell": {"a": 3.971, "c": 7.91}, "sites": [["Ta", "1a", 0, 0, 0], ["Cr", "1b", 0, 0, 0.5], ["Pt", "1c", 0.5, 0.5, 0], ["Pt", "1d", 0.5, 0.5, 0.5], ["Pt", "4i", 0, 0.5, 0.247]]}}, "notes_on_the_results": {"notes": ["The relaxed crystal is itself among the listed phases, one from Alexandria."]}, "run_times": {"relaxation_and_ground_state": ["The learned potential PET-OMat, first guess at the structure, which DFT may not use (8 atoms): 11 s on 4 vCPUs (AMD EPYC).", "Our DFT code, r²SCAN single point, 9 runs (spin-polarised): from 11 s (8 atoms, 64 k-points) to 32 s (16 atoms, 192 k-points, light settings) on 4 vCPUs (AMD EPYC), summing to 3.2 min.", "Our DFT code, r²SCAN single point, 5 runs (spin-polarised): from 10 s (16 atoms, 200 k-points, light settings) to 22 s (16 atoms, 392 k-points) on 16 vCPUs (AMD EPYC), summing to 88 s.", "Our DFT code, r²SCAN relaxation, 2 runs (8 atoms, spin-polarised, 4 steps): 10 s (294 k-points) and 17 s (810 k-points) on 16 vCPUs (AMD EPYC).", "Our DFT code, r²SCAN single point with band energies (8 atoms, 784 k-points, bands at 186 k-points, spin-polarised): 17 s on 16 vCPUs (AMD EPYC).", "Our DFT code, r²SCAN single point with density of states (8 atoms, 144 k-points, 1,152-point k-mesh for the density of states, spin-polarised): 15 s on 16 vCPUs (AMD EPYC).", "Our DFT code, r²SCAN+SOC single point with density of states (8 atoms, 144 k-points, 1,152-point k-mesh for the density of states): 24 s on 16 vCPUs (AMD EPYC).", "Together these used 59 vCPU-minutes."]}}